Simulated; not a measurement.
{"step": "Si–H → bare Si + H on a nearby anion", "site": "a dangling bond on Si, backed by two Si and one O", "place": "0.6 Å into the Si from interface 2, the lower (001) face of Si under Al₂O₃", "stack": "Al₂O₃ on Si(001)", "series": ["the step X–H → bare X + H on a nearby anion (X is the site's own atom), at the dangling bonds in a stack of Al₂O₃ on Si(001)"], "model": "The clean cell has 255 atoms and is 10.9 × 10.9 Å in the plane. It repeats 17 Å of Si and 15 Å of amorphous Al₂O₃, with no vacuum. The cell is a periodic stack of 17 Å of Si(001), at its own r²SCAN lattice in the plane, and 15 Å of amorphous Al₂O₃, of about 3.2 g/cm³. The channel's two faces have 24 Si–O and 4 Si–H bonds, and 2 Si–Si between their own atoms. The film has just enough oxygen to close every shell. The learned potentials NEP89 and PET-MAD melted the film and cooled it over about 110 ps, with restraints that kept the faces' chosen bonds, the layers and a small dipole, and kept it from crystallising. It was chosen from several such quenches for a clean gap and a weak field in the channel, in r²SCAN. r²SCAN made and undid 12 defects in it, to let it settle, and relaxed its atoms and its period. A real interface has many local structures, and this is only one model. The disorder of so small a cell leaves a built-in field of about 0.7 V/nm in the film, in HSE06, which shifts its levels with depth.", "method": "Plane-wave PAW DFT in our DFT code, with waves that fade out about a cutoff of 510 eV and end at 561, the one k-point (¼, ¼, ¼) and 0.01 eV of Gaussian smearing. A model of springs sketched routes for this step, with its possible partners and the sides from which they meet. A learned potential followed those, and proposed 3 routes. The meta-GGA r²SCAN took a single point at each one's top, and relaxed the ends of the lowest 1, with all atoms free in a fixed lattice. It ran a climbing-image nudged elastic band of five inner images on 1 of them. The screened hybrid HSE06 then relaxed that route's ends and band again. The values in the double range-separated hybrid HISS are single points on HSE06's structures. The values in the GGA RPBE are single points on r²SCAN's structures. The periodic images of each stage's fitted dipole are removed by this study's own model of layered dielectrics. Every functional's start, top and end were solved with a search for lower electronic states. This is one step at one site of one model, and another mechanism can be lower. The energies have no vibrations, tunnelling or temperature.", "known_errors": "Against 10 measured activation energies of H₂'s reaction with dangling bonds and of the H's loss, with zero-point terms, HSE06 was 0.35 eV off on average (16% of their size). That missed our marks, but beat predicting no change between like cases. The others' mean misses were: HISS 0.36 eV (17%), r²SCAN 0.39 eV (18%). At the Si and Ge of a channel, its barriers counted from H₂ in the gas were on average 0.33 eV too low (21%), and its energies to free an H atom 0.48 eV too high (18%). Some of the measured barriers count from H₂ dissolved in the oxide, which could move that first error by 0.1 eV (6%) either way. Those are all in Si, SiGe, SiC or SiO₂, and no other material's, passivant's or step's energy was checked. In 162 cases drawn at random, a wider search from another seed found a top over 0.1 eV lower in r²SCAN for 11, by up to 1.05 eV (65% of its barrier). In 124 cases, VASP's r²SCAN barrier on the same structures differed by 0.01 eV on average (0.9%).", "notes": ["The two paths differ in whether O227–Al253 changes, so some of the functionals' spread may come from that."], "conventions": "The reaction energy is the end's less the start's. Each is this route's own local minimum, with the reactants or the products side by side, and their lowest form can lie well under it. Atoms keep their numbers in the clean stack, but for added ones and the site's own H, which follow those, and z runs across the layers. Each near atom is given in one periodic image, so a bond may cross the cell's edge. An IAO charge is an atom's charge in our DFT code's intrinsic atomic orbitals.", "bonds_in_HSE06": {"broken": ["Si2–H256", "O152–Al253", "O227–Al253"], "formed": ["O116–Al253", "O125–H256"]}, "barrier_eV": {"HSE06": 2.14, "HISS": 2.41, "r²SCAN": 2.08, "RPBE": 1.85}, "reverse_barrier_eV": {"HSE06": 0.38, "HISS": 0.44, "r²SCAN": 0.3, "RPBE": 0.31}, "reaction_energy_eV": {"HSE06": 1.76, "HISS": 1.97, "r²SCAN": 1.78, "RPBE": 1.54}, "agreement_of_the_functionals": {"spread_of_the_barrier": "0.56 eV, or 26% of HSE06's barrier", "all_give_the_reaction_energy_one_sign": true}, "paths": {"HSE06": {"distance_along_it_angstrom": [0.0, 0.82, 1.73, 2.56, 3.51, 4.5, 5.65], "uncorrected_energy_eV": [0.0, 0.12, 0.1, 0.48, 2.2, 1.98, 1.81], "lengths_angstrom": {"Si2–H256": [1.49, 1.49, 1.48, 1.5, 1.91, 2.75, 3.79], "O116–Al253": [3.27, 2.71, 1.96, 1.94, 1.91, 1.88, 1.87], "O125–H256": [3.5, 3.35, 3.28, 2.4, 1.22, 0.98, 0.99], "O152–Al253": [1.91, 2.01, 2.87, 2.89, 2.92, 2.93, 2.93], "O227–Al253": [2.28, 2.71, 3.19, 3.21, 3.23, 3.23, 3.22]}}, "r²SCAN": {"distance_along_it_angstrom": [0.0, 0.86, 1.56, 2.38, 3.24, 4.27, 5.31], "uncorrected_energy_eV": [0.0, 0.15, 0.03, 0.53, 2.12, 1.98, 1.81], "lengths_angstrom": {"Si2–H256": [1.49, 1.49, 1.49, 1.51, 1.95, 2.82, 3.77], "O116–Al253": [3.13, 2.33, 1.95, 1.94, 1.9, 1.88, 1.87], "O125–H256": [3.44, 3.32, 3.15, 2.26, 1.19, 0.98, 1.0], "O152–Al253": [1.92, 2.27, 2.86, 2.87, 2.9, 2.91, 2.91]}}}, "hydrogen's_vibrations_in_r²SCAN": {"moving_atoms_with_all_others_held": ["H256"], "harmonic_modes_per_cm": {"start": [641, 828, 2113], "top": ["939i", 1034, 1268], "end": [655, 1346, 2992]}, "zero_point_energy_to_add_eV": {"barrier": {"H": -0.079, "D": -0.056}, "reverse_barrier": {"H": -0.167, "D": -0.118}, "reaction_energy": {"H": 0.087, "D": 0.062}}}, "rates": {"about": "Estimates as (kT/h) exp(−barrier/kT), with any zero-point term above, and with no entropy or tunnelling. They are for atoms that already lie as at that end, so the supply of a reactant isn't in them. A barrier under 0.15 eV has none, nor has a path with no top between its ends, or an end that is held or that lies over a dip. The isotope ratio is from the harmonic partition functions of the modes above. An error of 0.1 eV is a factor of 18 at 125 °C, and of 6 at 400 °C.", "forward at 125 °C": {"log10_per_second": {"HSE06": -13.2, "HISS": -16.6, "r²SCAN": -12.4, "RPBE": -9.5}, "spread_in_decades": 7.1, "rate_over_that_with_D_for_every_moving_H": 2.2}, "forward at 400 °C": {"log10_per_second": {"HSE06": -2.3, "HISS": -4.3, "r²SCAN": -1.8, "RPBE": -0.1}, "spread_in_decades": 4.2, "rate_over_that_with_D_for_every_moving_H": 1.7}, "reverse at 125 °C": {"log10_per_second": {"HSE06": 10.2, "HISS": 9.5}, "spread_in_decades": 0.7, "rate_over_that_with_D_for_every_moving_H": 4.4}, "reverse at 400 °C": {"log10_per_second": {"HSE06": 11.6, "HISS": 11.1}, "spread_in_decades": 0.5, "rate_over_that_with_D_for_every_moving_H": 2.5}}, "electrons_in_HSE06": {"gap of Si, eV": 1.13, "start": {"iao_charges": {"H256": -0.13, "Si2": 0.67, "O125": -0.91}}, "top": {"iao_charges": {"H256": 0.23, "Si2": 0.22, "O125": -0.79}}, "end": {"iao_charges": {"H256": 0.41, "Si2": 0.12, "O125": -0.75}, "localised orbitals over the valence edge of Si": [{"eV": -0.42, "spin": "both", "filling": 1.0, "largest_shares": {"Si2": 0.35, "Si10": 0.09, "Si9": 0.05}}]}}, "ends_in_HSE06": {"start": [{"atom": "H256", "bonds_angstrom": {"Si2": 1.488}}, {"atom": "Si2", "bonds_angstrom": {"H256": 1.488, "O116": 1.659, "Si10": 2.316, "Si9": 2.351}, "bond_angles_degrees": [104.9, 108.7, 110.4, 110.4, 110.4, 112.1]}, {"atom": "O125", "bonds_angstrom": {"Si7": 1.607, "Al229": 1.705}, "bond_angles_degrees": [144.2]}], "end": [{"atom": "H256", "bonds_angstrom": {"O125": 0.993}}, {"atom": "Si2", "bonds_angstrom": {"O116": 1.934, "Si10": 2.361, "Si9": 2.428}, "bond_angles_degrees": [98.0, 103.3, 105.3]}, {"atom": "O125", "bonds_angstrom": {"H256": 0.993, "Si7": 1.744, "Al229": 1.839}, "bond_angles_degrees": [110.7, 111.4, 136.0]}]}, "near_atoms_in_HSE06_angstrom": {"start": {"H256": [-1.0, -1.42, 0.13], "O125": [1.13, 1.3, -0.39], "Si2": [-1.79, -0.78, 1.21], "Si7": [0.76, 1.96, 1.03], "Al229": [0.63, 1.12, -2.01], "Si10": [-0.23, 0.37, 2.48], "O179": [1.24, -0.5, -2.47], "O116": [-2.91, 0.26, 0.58], "O165": [-1.04, 0.99, -2.59], "Al253": [-2.47, -0.08, -2.64], "O118": [-0.32, 3.13, 0.62], "O124": [3.16, -1.1, -0.27], "O147": [-2.72, -1.56, -1.57], "Al133": [2.92, -0.64, -1.89], "O217": [0.07, -2.93, -2.63], "O195": [1.28, 2.26, -3.17], "Al145": [-1.66, -2.73, -2.48], "O222": [3.59, 0.95, -2.14], "Si9": [-2.92, -2.41, 2.48], "O152": [-1.61, -1.41, -3.71], "Si3": [-4.12, 1.32, 1.03], "Si6": [4.03, -1.38, 1.04], "Si15": [2.45, 3.01, 2.34], "Al136": [3.25, 2.31, -3.26], "O227": [-2.52, 0.6, -4.82]}, "top, those over 0.1 Å from the start": {"H256": [0.0, 0.0, 0.0], "O125": [0.76, 0.92, -0.24], "Si2": [-1.54, -0.68, 0.9], "Si7": [0.72, 1.92, 1.14], "Si10": [-0.33, 0.4, 2.58], "O116": [-2.77, 0.48, 0.16], "O165": [-1.14, 0.97, -2.46], "Al253": [-2.62, 0.25, -1.73], "O195": [1.27, 2.31, -2.98], "Si9": [-2.77, -2.29, 2.28], "O152": [-1.55, -1.48, -3.81], "Si3": [-4.06, 1.4, 0.95], "Si15": [2.53, 3.0, 2.27], "O227": [-2.61, 0.59, -4.94]}, "end, those over 0.1 Å from the start": {"H256": [1.89, 0.42, -0.08], "O125": [1.26, 1.17, -0.27], "Si2": [-1.56, -0.87, 0.82], "Si7": [0.77, 1.97, 1.2], "Si10": [-0.33, 0.32, 2.45], "O116": [-2.81, 0.45, 0.15], "O165": [-1.1, 0.98, -2.4], "Al253": [-2.61, 0.25, -1.7], "O118": [-0.24, 3.07, 0.53], "O124": [3.08, -0.89, -0.22], "O195": [1.27, 2.31, -3.02], "Si9": [-2.85, -2.27, 2.32], "O152": [-1.52, -1.48, -3.79], "Si3": [-4.06, 1.36, 0.93], "O227": [-2.59, 0.6, -4.91]}}, "run_times": ["r²SCAN relaxation in our DFT code (255 atoms): 63 s on 16 vCPUs (AMD EPYC).", "r²SCAN single point with a search for lower states in our DFT code (255 atoms): 123 s on 16 vCPUs (AMD EPYC).", "sketches of the reaction's routes from a model of springs: 4 s on 2 vCPUs (AMD EPYC).", "searches for saddles and their ends with a learned potential, and not DFT (255 atoms): 24 s on one shared H100.", "r²SCAN single point in our DFT code, 3 runs (255 atoms): 37 to 50 s each on 16 vCPUs (AMD EPYC, Intel Xeon).", "r²SCAN relaxation of a reaction's end in our DFT code, 2 runs (255 atoms): 133 to 166 s each on 16 vCPUs (Intel Xeon).", "r²SCAN elastic band in our DFT code (255 atoms): 35 s on one H100.", "r²SCAN single point with a search for lower states in our DFT code, 3 runs (255 atoms): 11 to 14 s each on one H100.", "HSE06 relaxation in our DFT code (255 atoms): 289 s on 16 vCPUs (AMD EPYC).", "HSE06 single point with a search for lower states in our DFT code (255 atoms): 433 s on 32 vCPUs (AMD EPYC).", "HSE06 relaxation of a reaction's end in our DFT code, 2 runs (255 atoms): 14 to 15 s each on one H100.", "HSE06 elastic band in our DFT code (255 atoms): 83 s on one H100.", "HSE06 single point with a search for lower states in our DFT code, 3 runs (255 atoms): 32 to 33 s each on one H100.", "HISS single point with a search for lower states in our DFT code, 3 runs (255 atoms): 48 to 51 s each on one H100.", "HISS single point with a search for lower states in our DFT code (255 atoms): 512 s on 32 vCPUs (AMD EPYC).", "RPBE single point with a search for lower states in our DFT code, 3 runs (255 atoms): 10 s each on one H100.", "RPBE single point with a search for lower states in our DFT code (255 atoms): 220 s on 16 vCPUs (Intel Xeon).", "r²SCAN displacements of hydrogen in our DFT code, 3 runs (255 atoms): 256 to 322 s each on 16 vCPUs (AMD EPYC 9755, Intel Xeon 6975P-C)."]}